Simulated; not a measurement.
{"formula": "CsK2AcCl6", "space_group": "P2_1/c", "property": "orbital make-up of the electronic states", "method": {"name": "r²SCAN+rVV10, with Löwdin's projections of the states", "program": "our DFT code", "known_error": "In our tests on 61 crystals, our DFT code and VASP agreed within 0.05 eV on a centre and 1 point on a share nine times in ten, but another choice of orbitals often changes a share by 10 to 60% of itself, and typically moves a centre by 0.1 eV, or by 0.3 for an early metal's d and 0.7 for a metal's p."}, "notes": ["Our DFT code projects the states on free atoms' orbitals, made orthogonal by Löwdin's method, and our own script averages over energy, so counts and shares are approximate.", "A shell's centre is the mean energy of the middle 80% of its filled states, over all its element's atoms, and its marks are the means around their 10% and 90% points. Its count includes its share of the bonds, so a formally empty shell has one too.", "Energies are from the valence-band top, and states are counted down to −12 eV, or −17 for Cs 5p, K 3p, Ac 6d and Cl 3p. A shell may have gaps between its marks, so its centre is a mean and needn't be a level. Weight in a distant band can pull a mark far out, and the centre too.", "The shares of the highest filled and the lowest empty state are means over any states that are degenerate with them. Those within 0.3 eV can differ, since a flatter band nearby can outweigh that state.", "The empty d shell of Cs isn't projected on, so the other atoms' shares take in part of that weight.", "The d shell of Ac is wide enough to take in part of the neighbours' states, so its weight in the filled states can be too high.", "The f shell of Ac is empty in the free atom, so its count is mixed in from other states, and its weight in the filled states depends much on the projection.", "These states are calculated without spin–orbit coupling, which would split Cs 5p.", "The remaining notes are on the crystal's structure and ground state.", "The gap of a halide in r²SCAN+rVV10 is typically 25 to 35% too narrow, by our tests."], "caution": "Some of these results are doubtful; see the notes after them.", "values": {"filled_shells": {"Cs 5p": {"electrons_per_atom": 6.0, "centre_eV": -5.63, "lower_mark_eV": -5.7, "upper_mark_eV": -5.4}, "K 3p": {"electrons_per_atom": 6.0, "centre_eV": -11.0, "lower_mark_eV": -11.2, "upper_mark_eV": -10.9}, "Ac 6d": {"electrons_per_atom": 1.6, "centre_eV": null, "lower_mark_eV": null, "upper_mark_eV": -0.7}, "Ac 5f": {"electrons_per_atom": 0.5, "centre_eV": -0.55, "lower_mark_eV": -6.3, "upper_mark_eV": -0.1}, "Cl 3p": {"electrons_per_atom": 5.6, "centre_eV": -0.61, "lower_mark_eV": -1.3, "upper_mark_eV": -0.1}}, "shares_within_0.3_eV_of_the_valence_band_top_percent": {"Cl 3p": 96, "Ac 5f": 1, "the rest": 2}, "shares_within_0.3_eV_of_the_conduction_band_bottom_percent": {"Ac 6d": 8, "Cl 3p": 3, "the rest": 89}, "shares_of_the_highest_filled_state_percent": {"Cl 3p": 98, "the rest": 1}, "shares_of_the_lowest_empty_state_percent": {"Ac 6d": 6, "Cl 3p": 1, "the rest": 94}}, "structure": {"cell": {"a": 7.737, "b": 8.493, "c": 13.013, "beta": 122.6}, "sites": [["Cs", "2a", 0, 0, 0], ["K", "4e", 0.2049, 0.0562, 0.7221], ["Ac", "2d", 0.5, 0, 0.5], ["Cl", "4e", 0.1464, 0.1558, 0.4644], ["Cl", "4e", 0.2179, 0.7392, 0.3769], ["Cl", "4e", 0.4343, 0.1226, 0.2748]], "relaxed_in": "r²SCAN+rVV10", "starting_structure": "a calculated one from the Alexandria database"}, "ground_state": {"method": "r²SCAN+rVV10", "program": "our DFT code", "energy_above_hull_meV_per_atom": 84, "magnetic_order": "none"}, "notes_on_the_results": {"notes": ["Part of Ac 6d lies far down, among the s bands, which pull its lower mark down to −12.9 eV, and can pull its centre too, which comes out at −3.35 eV, so neither is given as a value.", "The highest energy at which Cs 5p holds most of the states is −5.58 eV, and the next band begins 3.95 eV above that. The highest energy at which K 3p holds most of the states is −10.83 eV, and the next band begins 5.10 eV above that.", "The rest of the states lies in shells that aren't named, such as most elements' outer s, or in no orbital, as between the atoms. At the conduction-band bottom it is so large that the named shells are a poor description. Most metals' empty p shells aren't projected on, so their neighbours' counts and shares take in part of that weight.", "The remaining notes are on the crystal's structure and ground state.", "The crystal's relaxation moved far from the starting structure."]}, "run_times": {"this_property": ["Our DFT code, r²SCAN+rVV10 single point with density of states (20 atoms, 36 k-points, 245-point k-mesh for the density of states): 1.8 min on 16 vCPUs (Intel Xeon)."]}}